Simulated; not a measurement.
{"step": "Si2H6* → SiH3SiH2* + H*", "covered_by": "F*, 21 in the cell, or 16.9 a nm²", "face": "tetragonal WSi₂(112)", "about": "Part of a network of reactions for the thermal atomic layer deposition of WSi2 on itself. The slab was cut from the crystal at rev-vdW-DF2's lattice (a = 3.226, c = 7.858 Å), and is 8.4 Å thick, with its lowest 57% of atoms held and Si outermost. In rev-vdW-DF2 it had the lowest surface energy of 19 endings of 9 low-index faces that aren't polar, each in its smallest cell, at chemical potentials midway between those of the film's equilibria with its two neighbouring solids. In rev-vdW-DF2's tests of this slab with Cl, CO and an adatom, a finer k-mesh than the energies' moved an energy of adsorption by up to 0.005 eV (0.3%), a wider cell (where the site was the same) by 0.04 eV (2.4%), and more held layers by 0.09 eV (5.5%), where the percentages are of those energies' mean size. Its outer atoms shift off their symmetric places, in patterns that lie within 0.02 eV a cell of one another. The film is taken to be this form of the crystal, though it may grow in another, or be amorphous.", "method": "Plane-wave PAW DFT in our DFT code. rev-vdW-DF2 made the structures and vibrations, from starts that learned potentials proposed, and r²SCAN+rVV10, optB88-vdW and RPBE are single points on those structures. optB88-vdW is close kin to rev-vdW-DF2, so their agreement shows little. RPBE has no dispersion, so it binds large fragments too weakly, to the slab and to each other. A star marks what is adsorbed. Energies are electronic, with no zero-point energy unless they say so. PET-MAD ran with D3 dispersion. The slab is W24Si60, with its lowest 48 atoms held, in a cell of 1.24 nm² by 27.5 Å, with a dipole correction. Its k-mesh is 2×2 shifted for structures and 3×3 for energies, which are extrapolated from a Gaussian smearing of 0.2 eV. Each energy had a search for lower electronic states. rev-vdW-DF2's also tested for a magnet, and the other methods have spin only where it found one. In a bond or a structure the slab's atoms are marked (s) and the layer's (l), and z is from the slab's highest atom under the layer alone. Atoms count as bonded within 1.22 times the sum of their covalent radii plus 0.1 Å, and hollows of different stacking aren't told apart. Wavenumbers are with the slab held still, so by the reduced mass the stretch of a bond to one of its atoms is too low, by up to about half where that atom is much the lighter. The layer is held still too, so the stretch of a heavy atom's bond to one of its light atoms can be several times too low. The layer's copies are spectators, and whatever the equation names is added to them. Every structure has that same count, which stay whole on the slab but are arranged anew, and its energy is taken against the layer alone, as its own search arranged it, which needn't be the lowest way. What is added can squeeze the spectators into the rest of a small cell, which can cost more than on a wide face at this coverage. Only a metal atom that is added, bare or in a complex, may bond to spectators, and not if one of its ligands is their like. Any other bond to one counts as another species, and so as another step. Whether such a layer would form, or last at a process's temperature, isn't tested here. Each reactant and product is at its lowest found, in a cell of its own with the whole layer. But Si2H6* was sought by landing the free molecule, so a lower form may lie behind a barrier. A path may pass through such a form, and the values still count from the given one.", "the_layer_alone_in_rev-vdW-DF2": {"copies_by_their_bonds": {"F to 1 Si": 13, "F to 1 Si and 1 W": 4, "F to 2 Si": 4}, "it_rebuilds_the_face": "It moves atoms of the slab by up to about 1.4 Å."}, "search": "The learned potential PET-MAD began 18 scans and 40 guesses with the bonds half made, tried tops in 112 further arrangements of the spectators, and refined the lowest. DFT tried 3 of its lowest paths, and a lower one may exist. Moves between sites, of the spectators too, are taken to be faster than the step.", "known_errors": ["Against 15 barriers of small molecules on Ru, Rh, Ir and NiAl, derived from measurements (three are those of functionals that match molecular beams, one of them RPBE), the mean absolute error was 0.41 eV (46% of the mean size) in rev-vdW-DF2, 0.50 (55%) in r²SCAN+rVV10, 0.35 (39%) in optB88-vdW and 0.16 (18%) in RPBE. On average rev-vdW-DF2 put the 7 from the gas 0.56 eV (77%) too low, the 5 splittings on the surface 0.29 eV (31%) too low and the 3 recombinations 0.28 eV (22%) too high. In rev-vdW-DF2, 29 differences between them of over 0.2 eV (0.87 on average) were 58% off, and 86% had the right sign. So rev-vdW-DF2 missed our pass mark (0.2 eV and 25%, with differences under 50% off and 85% right in sign). RPBE met it. Trends between faces are barely tested. No measured case had a halogen, a precursor or a large ligand, or was on Mo or a silicide.", "That check is of clean faces. Among spectators only two values were checked, water's binding among O on Ru and CO's barrier to burning among O on Rh (with 0.44 of a layer, against the measured 0.5), and the mean absolute error was 0.18 eV (20% of the mean size) in rev-vdW-DF2, 0.33 (37%) in r²SCAN+rVV10, 0.18 (21%) in optB88-vdW and 0.27 (30%) in RPBE. These are too few for a pass.", "A lower arrangement may exist. A fragment that is no step's reactant has seldom had such a start.", "Of 161 random states and tops on covered faces, a search twice as long from another seed found one lower by over 0.1 eV for 29 (18%), by 1.12 eV at most, and only a higher one for 25. It found one for 1 of the 2 that had none.", "In 14 random cases with no spin in the narrower cells, VASP's r²SCAN+rVV10 gave the saddles' heights over their two ends within 0.008 eV of this program's on average (1.0% of their mean size), and 0.04 eV at worst."], "outcome": "The top is a saddle that was converged on DFT's forces, with a negative curvature along its mode. DFT relaxations from its two sides gave the structures before and after it. Those could stop at 0.05 eV/Å, so either may be a shelf and no true minimum.", "top_above_the_reactants_eV": {"covered": {"r²SCAN+rVV10": 1.4, "optB88-vdW": 1.61, "RPBE": 2.2}, "clean": {"rev-vdW-DF2": 0.28, "r²SCAN+rVV10": 0.3, "optB88-vdW": 0.38, "RPBE": 0.4}}, "top_above_the_free_molecule_eV": {"covered": {"r²SCAN+rVV10": 1.06, "optB88-vdW": 1.15, "RPBE": 2.38, "signs": "agree"}, "clean": {"rev-vdW-DF2": -0.11, "r²SCAN+rVV10": -0.08, "optB88-vdW": -0.09, "RPBE": 0.61}}, "top_above_the_products_eV": {"covered": {"r²SCAN+rVV10": 1.21, "optB88-vdW": 1.14, "RPBE": 1.02}, "clean": {"rev-vdW-DF2": 1.53, "r²SCAN+rVV10": 1.74, "optB88-vdW": 1.6, "RPBE": 1.66}}, "reaction_energy_eV": {"covered": {"rev-vdW-DF2": 0.4, "r²SCAN+rVV10": 0.19, "optB88-vdW": 0.47, "RPBE": 1.17, "range": "0.98 eV, 176% of their mean size (0.28 eV without RPBE)", "signs": "agree"}, "clean": {"rev-vdW-DF2": -1.25, "r²SCAN+rVV10": -1.44, "optB88-vdW": -1.22, "RPBE": -1.25}}, "rise_of_the_top_from_the_clean_face_eV": {"r²SCAN+rVV10": 1.14, "optB88-vdW": 1.24, "RPBE": 1.78, "signs": "agree"}, "rates": {"about": "By transition-state theory, at kT/h over the highest in free energy of the top and the two sides, with no tunnelling, diffusion or count of equivalent paths. Where two fragments meet, a constant is per site, and is to be multiplied by both coverages. The adsorbate's atoms vibrate harmonically on a rigid slab, with imaginary modes and those under 50 cm⁻¹ raised to that, which understates the entropy of what is loosely bound. They leave out the layer's own vibrations and the entropy of its arrangements.", "°C": [200, 300, 400], "forward": {"rev-vdW-DF2_zero_point_change_to_the_top_eV": -0.04, "rev-vdW-DF2_prefactor_over_the_top_at_300_°C_per_s": "3.4e+11", "log10_rate_constant_per_s": {"rev-vdW-DF2": [-5.0, -2.1, 0.0], "r²SCAN+rVV10": [-3.0, -0.5, 1.3], "optB88-vdW": [-5.3, -2.3, -0.3], "RPBE": [-11.5, -7.5, -4.6], "range": [8.5, 7.0, 5.9], "range_without_RPBE": [2.3, 1.8, 1.6]}}, "backward": {"rev-vdW-DF2_zero_point_change_to_the_top_eV": -0.05, "rev-vdW-DF2_prefactor_over_the_top_at_300_°C_per_s": "1.5e+13", "log10_rate_constant_per_s": {"rev-vdW-DF2": [0.9, 3.1, 4.7], "r²SCAN+rVV10": [0.7, 3.0, 4.5], "optB88-vdW": [1.4, 3.5, 5.0], "RPBE": [2.7, 4.6, 5.9], "range": [2.0, 1.6, 1.4], "range_without_RPBE": [0.7, 0.5, 0.5]}}, "from_the_gas": {"about": "Of an ideal gas that is trapped at every collision, and then either leaves or takes this step, on 15 sites a nm². It assumes a free way to where the path begins, which may be a ready hole in the layer, so the real chance may be orders of magnitude lower.", "collisions_per_site_and_s_at_10_Pa": [10000.0, 9300.0, 8600.0], "log10_chance_per_collision_if_the_way_in_is_free": {"rev-vdW-DF2": [-17.3, -14.8, -13.0], "r²SCAN+rVV10": [-15.2, -13.1, -11.5], "optB88-vdW": [-16.1, -13.8, -12.2], "RPBE": [-29.3, -24.7, -21.4], "range": [14.1, 11.6, 9.9], "range_without_RPBE": [2.1, 1.7, 1.5]}}}, "in_rev-vdW-DF2": {"apart": {"Si2H6*": "it lies clear of the slab", "H*": "H to 1 W", "SiH3SiH2*": "Si to 1 Si"}, "along_the_path": {"before": {"eV_against_the_top_on_the_structures_mesh": -0.56, "bonded": "H to 1 Si"}, "top": {"eV_against_the_top_on_the_structures_mesh": 0.0, "parting_Si5–H7_Å": 1.88, "bonded": "Si to 1 Si; H to 1 Si"}, "after": {"eV_against_the_top_on_the_structures_mesh": -0.88, "parting_Si5–H7_Å": 3.1, "bonded": "Si to 1 Si; H to 2 Si"}}, "at_the_top": {"bonds_to_the_slab_Å": {"Si5–Si(s)": [2.58], "H7–Si(s)": [1.6]}, "own_bonds_Å": {"Si1–H2": 1.49, "Si1–H3": 1.48, "Si1–H4": 1.49, "Si1–Si5": 2.36, "Si5–H6": 1.49, "Si5–H7": 1.88, "Si5–H8": 1.49}, "bader_charge_e": -0.07, "bader_charges_e": {"Si1": 2.16, "H2": -0.62, "H3": -0.62, "H4": -0.64, "Si5": 1.45, "H6": -0.6, "H7": -0.62, "H8": -0.58}, "work_function_eV": {"the_layer_alone": 6.75, "with_it": 5.73}, "wavenumbers_cm-1": "685i 57 64 114 134 157 199 368 410 483 489 645 660 823 839 884 911 914 1638 2150 2168 2193 2209 2218", "to_the_nearest_spectators_Å": ["H8–F(l) 2.38", "H3–F(l) 2.56", "H6–F(l) 2.73"], "structure_Å": "Si1 0.00 0.00 3.20; H2 0.90 1.18 3.22; H3 0.74 -1.25 2.87; H4 -0.70 -0.14 4.51; Si5 -1.75 0.40 1.68; H6 -2.87 -0.57 1.77; H7 -0.69 -0.30 0.29; H8 -2.23 1.80 1.83; Si(s) -1.42 0.52 -0.88; F(l) -1.84 3.79 0.58; F(l) 0.90 -3.17 1.18; F(l) -4.18 -1.64 -0.38"}}, "notes": ["The two faces' tops are bound in unlike ways, so their difference includes a change of path.", "In RPBE the reactant lies above the free molecule at this structure, so barriers and rates from that state mean little there."], "notes_on_the_results": {"doubts": ["Si2H6*, with the layer, moves an atom of the slab by about 1.17 Å, so it doesn't simply lie on the face as that was cut.", "H*, with the layer, moves an atom of the slab by about 1.2 Å, so it doesn't simply lie on the face as that was cut.", "The top, with the layer, moves an atom of the slab by about 1.12 Å, so it doesn't simply lie on the face as that was cut."]}, "run_times": ["a search for a fragment's layers with the learned potential PET-MAD (113 atoms): 4,293 s on 16 vCPUs (AMD EPYC).", "anneals by molecular dynamics, and relaxations with a learned potential, and not DFT (105 atoms): 107 s on one shared H100.", "relaxations with a learned potential, and not DFT (105 atoms): 2 s on one shared H100.", "rev-vdW-DF2 relaxation of a slab in our DFT code, 5 runs (105 atoms): 83 to 227 s each on 16 vCPUs (AMD EPYC, Intel Xeon).", "rev-vdW-DF2 single point on a slab in our DFT code, with a search for lower electronic states, 4 runs (105 to 113 atoms): 25 to 336 s each on 16 vCPUs (AMD EPYC, Intel Xeon).", "a search for a fragment's poses with the learned potential PET-MAD (92 atoms): 310 s on 16 vCPUs (AMD EPYC).", "a search for a step's saddles with the learned potential PET-MAD, 2 runs (92 to 113 atoms): 1,399 to 1,723 s each on 16 vCPUs (AMD EPYC).", "a search for a fragment's poses among spectators with the learned potential PET-MAD (113 atoms): 965 s on 16 vCPUs (AMD EPYC).", "rev-vdW-DF2 search for a saddle and its ends in our DFT code, with the learned potential PET-MAD choosing the steps (113 atoms): 1,449 s on 16 vCPUs (Intel Xeon).", "r²SCAN+rVV10 single point on a slab in our DFT code, with a search for lower electronic states, 2 runs (105 to 113 atoms): 225 to 273 s each on 16 vCPUs (Intel Xeon).", "optB88-vdW single point on a slab in our DFT code, with a search for lower electronic states, 2 runs (105 to 113 atoms): 110 to 119 s each on 16 vCPUs (Intel Xeon).", "RPBE single point on a slab in our DFT code, with a search for lower electronic states, 2 runs (105 to 113 atoms): 44 to 50 s each on 16 vCPUs (Intel Xeon).", "rev-vdW-DF2 force constants of an adsorbate by finite differences in our DFT code, 2 runs (113 atoms): 224 to 376 s each on 16 vCPUs (AMD EPYC, Intel Xeon)."]}